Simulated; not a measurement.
{"formula": "CoIn(BO3)2", "space_group": "R-3", "property": "band gap", "method": {"name": "HSE06, without phonons or spin–orbit coupling, but for the values that name the coupling", "program": "dft", "known_error": "In our tests on eight compounds of Cr, Fe, Co or Ni without moments, HSE06's gap was always wider than the measured one, by 0.5 to 2.3 eV, about as much as it lay above plain r²SCAN's."}, "notes": ["If this gap lies between the filled and the empty d levels of Co, HSE06 may overstate it, since in pyrite it sets such levels over 1 eV farther apart than GW does (Zhang and Jiang, 2021, Front. Chem. 9, 747972).", "HSE06's band edges were sought on its k-mesh, at points where the ground state's bands lie at or near their edges, and where its own levels pointed to a narrower gap. So a place that symmetry doesn't fix is usually taken from those bands, and is only rough.", "Coordinates of k are in the reciprocal axes of the conventional cell."], "structure": {"cell": {"a": 4.638, "c": 14.679}, "sites": [["Co", "3a", 0, 0, 0], ["In", "3b", 0, 0, 0.5], ["B", "6c", 0, 0, 0.2599], ["O", "18f", 0.0247, 0.3846, 0.4101]], "relaxed_in": "r²SCAN+U (U = 2.3 eV on Co)", "starting_structure": "a calculated one from the Alexandria database"}, "values": {"band_gap_eV": 4.34, "gap_type": "indirect, but nearly direct", "valence_top_at": "near k = (0.51, −0.23, 0.76)", "conduction_bottom_at": "near k = (0.44, −0.29, 0.95)", "least_direct_gap_eV": 4.37, "least_direct_gap_at": "near k = (0.48, −0.25, 0.83)", "band_gap_with_spin_orbit_eV": 4.34}, "ground_state": {"method": "r²SCAN+U", "program": "dft", "energy_above_hull_meV_per_atom": 29, "band_gap_eV": 2.96, "magnetic_order": "none"}, "notes_on_the_results": {"notes": ["Spin–orbit coupling doesn't change the gap in r²SCAN on this structure, and so is taken not to change HSE06's.", "The remaining notes are on the crystal's structure and ground state.", "The crystal's relaxation began in space group P-1 with 10 atoms in the primitive cell, and ended within 0.03 Å of the higher symmetry of space group R-3."]}, "run_times": {"this_property": ["HSE06 single point with band energies (10 atoms, 100 k-points, bands at 15 k-points): 14 s on 16 vCPUs (AMD EPYC).", "r²SCAN single point (10 atoms, 100 k-points): 7 s on 4 vCPUs (AMD EPYC).", "r²SCAN single point (10 atoms, 448 k-points): 8 s on 16 vCPUs (AMD EPYC).", "r²SCAN single point with band energies (10 atoms, 100 k-points, bands at 375 k-points): 8 s on 16 vCPUs (AMD EPYC).", "r²SCAN single point with band energies, 2 runs (10 atoms, 100 k-points): 10 s (bands at 107 k-points) and 11 s (bands at 75 k-points) on 4 vCPUs (AMD EPYC).", "r²SCAN+SOC single point with band energies (10 atoms, 100 k-points, with a search for the band edges over many further k-points): 11 s on 16 vCPUs (AMD EPYC).", "Together these used 13 vCPU-minutes.", "Of these, the runs added for a hybrid functional (methods run: HSE06) used 3.7 vCPU-minutes.", "Of these, the runs added for a study of the band edges with spin–orbit coupling (methods run: r²SCAN, r²SCAN+SOC) used 9.1 vCPU-minutes.", "A calculation may also rest on runs that weren't added for it."]}}